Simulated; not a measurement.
{"formula": "Ca5CuIn4", "space_group": "P4/mmm", "property": "optical response and colour of a metal", "method": {"name": "r²SCAN", "program": "dft", "known_error": "In our tests on 21 metals, its reflectance near 633 nm missed the measured one by 4 percentage points in the median, but by 19 to 28 in copper, TiN and AuAl₂, and in an earlier test by 38 in VN."}, "notes": ["The spectrum is that of independent particles, without local fields or spin–orbit coupling. The free electrons' damping isn't calculated, but taken as 0.1 eV. The transitions between bands are smeared by 0.1 eV, and their lifetimes, which would smooth peaks and dips, are left out.", "A reflectance is a flat surface's at normal incidence, and the colour is that of its mirror reflection in daylight. They and ε are means over polarisations. The film is free-standing and has that mean ε, and the sunlight is AM1.5G. The sphere is far smaller than the wavelength, and a value for a range is a mean over photon energy. The dip is the lowest clear local minimum from 390 to 750 nm, and its place is only rough.", "The lowest plasmon is taken as the first energy at which ε₁ rises through zero with an ε₂ under 2, or under 5 if that zero is sharp. The strongest peak of energy loss can lie far higher. Over 8 eV ε₁ often grazes zero, so the plasmon can be many eV wide, and another zero could have counted. Its energy hasn't been tested against measurement."], "values": {"unscreened_plasma_energy_of_free_electrons_eV": 5.72, "least_unscreened_plasma_energy_over_polarisations_eV": 5.25, "polarisation_of_plasmon_and_onset": "across c", "lowest_plasmon_eV": 10.65, "interband_onset_eV": null, "reflectance_percent": {"450 nm": 55, "550 nm": 56, "633 nm": 64, "650 nm": 65}, "permittivity_at_633_nm": {"ε1": -7.9, "ε2": 10}, "dip_in_reflectance": {"wavelength_nm": 510, "reflectance_percent": 51}, "interband_ε2": {"0.5 eV": 46, "0.75 eV": 21, "1 eV": 13, "1.25 eV": 13, "1.5 eV": 14, "2 eV": 9.7, "3 eV": 7.8, "5 eV": 4.6}, "plasmonic_quality_−ε1/ε2_at_633_nm": 0.78, "colour_CIELAB": {"L*": 80, "a*": 6, "b*": 3, "C*": 7}, "sunlight_absorbed_by_an_opaque_piece_percent": 32, "daylight_through_a_10_nm_film_percent": 41, "width_of_hyperbolic_range_eV": 0.0, "absorption_of_a_small_sphere_in_water_um2_per_um3": {"400 to 700 nm": 28, "700 to 1350 nm": 6.0}, "mean_interband_ε2_from_800_to_2500_nm": 19}, "structure": {"cell": {"a": 3.766, "c": 19.118}, "sites": [["Ca", "1a", 0, 0, 0], ["Ca", "2g", 0, 0, 0.2052], ["Ca", "2g", 0, 0, 0.4113], ["Cu", "1d", 0.5, 0.5, 0.5], ["In", "2h", 0.5, 0.5, 0.1035], ["In", "2h", 0.5, 0.5, 0.3075]], "relaxed_in": "r²SCAN", "starting_structure": "a calculated one from the Alexandria database"}, "ground_state": {"method": "r²SCAN", "program": "dft", "energy_above_hull_meV_per_atom": 54, "magnetic_order": "none"}, "notes_on_the_results": {"notes": ["The free electrons' plasma energy is 5.72 eV (5.9 across c and 5.3 along c). The plasmon is given for light polarised across c, where the crystal conducts best. With the transitions between bands, the lowest plasmon lies at 10.65 eV, where that polarisation's ε₁ rises through zero and ε₂, with the free electrons' part, is 0.36.", "For light polarised across c, the ε₂ of the transitions between bands is already over 1 at 0.3 eV, the lowest energy that is looked at, so no onset is given. A clear window, in which it stays under 1 just above the plasmon, is looked for only where the plasmon lies under 5 eV.", "At 633 nm, depending on the polarisation, it reflects 67% across c and 58% along c, a contrast of 10 points by the unrounded values.", "The absorption of a small sphere of it in water has no strong, clear peak between 0.5 and 5 eV, but rises to 101 μm² per μm³ by 5 eV. The sphere's plasmon needs ε₁ near −3.5 and a small ε₂."]}, "run_times": {"this_property": ["r²SCAN single point with independent-particle optics (10 atoms, 256 k-points, 128-point k-mesh for the optics, 165 bands, k·p interpolation between the k-points): 2.1 min on 4 vCPUs (AMD EPYC)."]}}